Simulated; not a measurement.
{"formula": "Sr3CaS4", "space_group": "Cmmm", "property": "dielectric response", "method": {"name": "r²SCAN perturbation theory for the field, and r²SCAN+rVV10 finite displacements for the vibrations, at 0 K", "program": "dft", "known_error": "In our tests against measurements, in r²SCAN, electronic permittivities of main-group and closed-shell compounds were typically 4% too high (65 crystals), and static ones under 20 were 4% off (85, mostly measured at room temperature)."}, "notes": ["The indices and the reflectance, at normal incidence, hold well below the gap and above the vibrations, and the polarisability is by Clausius and Mossotti's relation. A single permittivity is a mean over directions, and the single index and the reflectance follow from the mean electronic permittivity. The principal indices are listed lowest first, and the birefringence is their spread.", "Tensors have x along a and y in the plane of a and b, and a Born tensor is that of the atom at its site's listed position, with a row for each direction of the field. An element's sites are numbered in the structure's order.", "The listed frequencies are harmonic, at Γ and transverse, with each degenerate set given once. Stability away from Γ wasn't calculated.", "The remaining notes are on the crystal's structure and ground state.", "The gap in r²SCAN+rVV10 is typically 20 to 30% too narrow, by our tests."], "values": {"static_permittivity": 10.6, "electronic_permittivity": 4.38, "ionic_permittivity": 6.19, "refractive_index": 2.09, "principal_refractive_indices": [2.091, 2.092, 2.092], "birefringence": 0.001, "reflectance_below_the_gap": 0.125, "electronic_polarisability_Å3_per_formula_unit": 26.4, "static_permittivity_tensor": [[10.5, 0, 0], [0, 10.6, 0], [0, 0, 10.6]], "electronic_permittivity_tensor": [[4.38, 0, 0], [0, 4.38, 0], [0, 0, 4.37]], "born_charges_e": [{"site": "Sr1", "mean": 2.38, "tensor": [[2.42, 0, 0], [0, 2.39, 0], [0, 0, 2.33]]}, {"site": "Sr2", "mean": 2.34, "tensor": [[2.35, -0.07, 0], [-0.07, 2.34, 0], [0, 0, 2.35]]}, {"site": "Ca", "mean": 2.34, "tensor": [[2.29, 0, 0], [0, 2.35, 0], [0, 0, 2.38]]}, {"site": "S1", "mean": -2.35, "tensor": [[-2.37, 0, 0], [0, -2.33, 0], [0, 0, -2.37]]}, {"site": "S2", "mean": -2.35, "tensor": [[-2.33, 0, 0], [0, -2.38, 0], [0, 0, -2.33]]}], "infrared_active_frequencies_cm-1": [92, 92, 116, 121, 128, 150, 183, 187, 191, 208, 217, 218, 222, 240], "permittivity_that_each_adds": [0.0, 0.0, 0.01, 0.01, 0.03, 0.01, 1.33, 1.54, 1.54, 0.31, 0.14, 0.49, 0.57, 0.22], "other_optical_frequencies_cm-1": [116, 175, 177, 210, 212, 247, 267], "highest_polar_longitudinal_frequency_cm-1": 310}, "structure": {"cell": {"a": 8.396, "b": 11.869, "c": 4.196}, "sites": [["Sr", "2a", 0, 0, 0], ["Sr", "4f", 0.25, 0.25, 0.5], ["Ca", "2b", 0.5, 0, 0], ["S", "4h", 0.2587, 0, 0.5], ["S", "4i", 0, 0.2545, 0]], "relaxed_in": "r²SCAN+rVV10", "starting_structure": "a calculated one from the Materials Project"}, "ground_state": {"method": "r²SCAN+rVV10", "program": "dft", "energy_above_hull_meV_per_atom": 14, "magnetic_order": "none"}, "notes_on_the_results": {"notes": ["Of the 6.19 that the ions add to the mean permittivity, 1.54 comes from the vibration at 191 cm⁻¹ (kinetic energy 62% S and 28% Ca), 1.54 from that at 187 cm⁻¹ (61% S and 39% Sr) and 1.33 from that at 183 cm⁻¹ (61% S and 39% Sr). The polar vibrations' mean frequency, weighted by what each adds and taken over inverse squares, is 195 cm⁻¹.", "The lowest optical vibration's kinetic energy is 80% Sr and 18% S, and the highest one's 100% S.", "The structure's symmetry forbids piezoelectricity."]}, "run_times": {"this_property": ["r²SCAN+rVV10 finite-difference Γ-point phonons with their ground state (8 atoms, 80 k-points): 6.8 min on 4 vCPUs (AMD EPYC 7R43).", "r²SCAN DFPT permittivity and Born charges with their ground state (8 atoms, 80 k-points, further k-points of its own for the field's response): 17 s on 4 vCPUs (AMD EPYC).", "Together these used 28 vCPU-minutes."]}}